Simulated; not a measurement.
{"formula": "GaCrTaO6", "space_group": "P4_2nm", "property": "surface energy and band edges", "of": {"face": "(1 0 1)", "terminations": ["O, with Cr at 0.13 Å, O at 0.26 Å, O at 1.32 Å and Ta at 1.47 Å beneath it as cut", "O, with Ga at 0.15 Å beneath it as cut"]}, "method": {"name": "r²SCAN on a slab, with HSE06 for the band edges that are marked so", "program": "dft", "known_error": "We haven't tested such a face's values against measurement."}, "notes": ["The slab was started in the crystal's magnetic order, and no other was tried at the face.", "The surface stress is rough: in our test on one face of a metal, it went from 0.8 to 1.9 N/m with the mesh and the thickness.", "The moments are sizes, for each element's outermost atoms, however deep those lie. Each is within a sphere whose radius is about 0.4 of its atom's shortest bond, so a change in that bond at the face changes the value by that alone.", "The cut breaks 8.7 Cr–O (1.89 to 1.91 Å) and 8.7 Ga–O (1.96 to 1.98 Å) bonds per nm², for the two new faces together.", "The slab's two sides differ, so its energy and stress are their means, and any pair of numbers is in the order of the terminations.", "The slab's atoms weren't shaken in DFT, so any distortion that orders the orbitals at the face may have been missed. In our tests with a U on six faces whose ions have a choice of orbitals, shaking lowered two surface energies, by 12 and 23%.", "The slab is bare and stoichiometric. A learned potential (PET-OMat) chose its cut and starting positions, from which r²SCAN relaxed it, with its middle held. A reconstruction may have been missed.", "The values leave out spin–orbit coupling.", "The remaining notes are on the crystal's structure and ground state.", "r²SCAN can choose the wrong magnetic order, or give one to a crystal that really has none."], "caution": "Some of these results are doubtful; see the notes after them.", "values": {"mean_surface_energy_J_per_m2": 1.08, "ionisation_energy_eV": null, "electron_affinity_eV": null, "mean_tensile_surface_stress_averaged_over_directions_N_per_m": -1.4, "outer_atoms_move_out_from_slab_middle_A": [{"O": 0.13}, {"O": 0.06}], "moment_within_spheres_of_topmost_atoms_μB": [{"Cr": 1.33}, {"Cr": 1.54}], "their_moment_within_spheres_in_the_crystal_μB": [{"Cr": 1.72}, {"Cr": 1.72}]}, "structure": {"cell": {"a": 4.56, "c": 8.967}, "sites": [["Ga", "2a", 0, 0, 0], ["Cr", "2a", 0, 0, 0.3316], ["Ta", "2a", 0, 0, 0.6625], ["O", "4c", 0.1936, 0.1936, 0.1708], ["O", "4c", 0.1968, 0.1968, 0.4968], ["O", "4c", 0.2063, 0.2063, 0.8316]], "relaxed_in": "r²SCAN", "starting_structure": "a calculated one from the Alexandria database", "slab": {"atoms": 90, "thickness_A": 20.3, "surface_cell": {"a": 4.56, "b": 10.06, "gamma": 90.0}}}, "ground_state": {"method": "r²SCAN", "program": "dft", "energy_above_hull_meV_per_atom": 62, "magnetic_order": "ferromagnetic"}, "notes_on_the_results": {"notes": ["Once relaxed, the slab seems to have an electric field inside, which tilts its levels from one face to the other. So its levels are unreliable, and aren't given as values.", "The slab has no gap. That may be because its faces have states of their own or charge passes between them, but also because its d or f electrons have filled other orbitals than in the crystal, so all its values are doubtful.", "In r²SCAN+U (U = 1 eV on Cr) the crystal has a gap of 0.46 eV. Here it's relaxed and cut without the U, which our slabs keep only for closed shells, or for magnets with a clear gap. The slab's d or f electrons may still have settled in other orbitals than the crystal's, which isn't checked directly.", "The remaining notes are on the crystal's structure and ground state.", "Without a U, the gap in r²SCAN of a compound with moments on an open d shell can be several times too narrow."]}, "run_times": {"this_property": ["The learned potential PET-OMat, first guess at the structure, which DFT may not use (18 atoms): 9 s on 4 vCPUs (AMD EPYC).", "The learned potential PET-OMat, screening and relaxations of candidate slabs, 4 runs: from 68 s (at most 96 atoms, 1 face) to 5.7 min (at most 96 atoms, 11 faces) on 16 vCPUs (AMD EPYC), summing to 12 min.", "r²SCAN relaxation in a fixed cell, 8 runs (spin-polarised, cell with vacuum): from 2.0 min (54 atoms, 15 k-points, 7 steps) to 25 min (90 atoms, 40 k-points, 10 steps) on 16 vCPUs (Intel Xeon), summing to 77 min.", "r²SCAN single point, 13 runs (spin-polarised): from 52 s (18 atoms, 1,260 k-points) to 18 min (90 atoms, 72 k-points, cell with vacuum) on 16 vCPUs, summing to 77 min.", "r²SCAN single point, 2 runs (18 atoms, spin-polarised): 96 s (189 k-points) and 2.0 min (220 k-points) on 4 vCPUs (Intel Xeon).", "r²SCAN single point with band energies (108 atoms, 20 k-points, bands at 16 k-points, spin-polarised, cell with vacuum): 7.5 min on 16 vCPUs (Intel Xeon).", "r²SCAN single point with band energies, 2 runs (18 atoms, bands at 1 k-point, spin-polarised): 25 s (75 k-points) and 36 s (128 k-points) on 4 vCPUs (Intel Xeon).", "HSE06 single point with band energies (18 atoms, 75 k-points, bands at 1 k-point, spin-polarised): 72 s on 16 vCPUs (Intel Xeon).", "HSE06 single point, 3 runs (spin-polarised, cell with vacuum): from 11 min (72 atoms, 6 k-points) to 16 min (54 atoms, 15 k-points) on 16 vCPUs (Intel Xeon), summing to 42 min.", "Together these used 58 vCPU-hours.", "These runs were for 3 cuts of its faces together."]}}